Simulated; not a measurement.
{"formula": "RaCaI4", "space_group": "P2/c", "property": "relaxed structure and formation energy", "method": {"name": "r²SCAN+rVV10", "program": "our DFT code", "known_error": "On compounds with a large volume per atom in our tests, it missed measured formation enthalpies by 0.06 eV per atom and volumes by 1.7% on average."}, "notes": ["A learned potential took the relaxation's first steps, and DFT finished it. No distortion of lower symmetry was looked for, except any that an order of spins or orbitals brings, so the crystal may be unstable against one.", "The values with spin–orbit coupling rest on a further run, with no atom moved. All the others leave it out. In our tests on six compounds, our DFT code and VASP differed by 0.01 eV per atom on average in the coupling's effect on the formation energy.", "The hull is built from a list of measured and predicted phases of these elements, in the same method. Most of those were relaxed by a learned potential and then loosely by DFT, which in a few left the potential's cell as it was.", "A label such as I1 counts that element's sites, in the structure's order.", "The formation energy is relative to bcc Ra, fcc Ca and solid I₂.", "Nearly all the compounds of Ra from which the hull is built are copies of like elements' compounds, so a missing competing phase is likelier than usual.", "Radium has no stable isotope, so this crystal is radioactive.", "The gap of a halide in r²SCAN+rVV10 is typically 25 to 35% too narrow, by our tests.", "With spin–orbit coupling a gap in r²SCAN+rVV10 is usually too narrow, so it needn't be nearer the real one than the gap without."], "structure": {"cell": {"a": 7.978, "b": 8.297, "c": 8.328, "beta": 101.6}, "sites": [["Ra", "2e", 0, 0.2319, 0.25], ["Ca", "2f", 0.5, 0.6605, 0.25], ["I", "4g", 0.2545, 0.433, 0.9899], ["I", "4g", 0.2565, 0.0689, 0.6049]], "relaxed_in": "r²SCAN+rVV10", "before_relaxation": {"source": "a guess, made by putting other elements into another crystal's structure, with its cell estimated from like compounds, by learned potentials and a fit to DFT's volumes", "space_group": "P2/c", "cell": {"a": 8.064, "b": 8.425, "c": 8.399, "beta": 101.46}, "sites": [["Ra", "2e", 0, 0.2215, 0.25], ["Ca", "2f", 0.5, 0.6497, 0.25], ["I", "4g", 0.2543, 0.433, 0.9887], ["I", "4g", 0.2623, 0.0719, 0.6039]]}}, "values": {"formation_energy_eV_per_atom": -1.911, "energy_above_hull_meV_per_atom": 46, "cohesive_energy_eV_per_atom": 3.53, "band_gap_eV": 4.25, "gap_is_direct": true, "least_direct_gap_eV": 4.25, "density_g_per_cm3": 4.76, "volume_Å3_per_atom": 45.0, "magnetic_order": "none", "formation_energy_with_spin_orbit_eV_per_atom": -1.892, "band_gap_with_spin_orbit_eV": 3.99, "least_direct_gap_with_spin_orbit_eV": 3.99, "dimensions_of_bonding": 3, "is_polar": false, "nearest_neighbours_Å": {"Ca–I": 3.06, "Ra–I": 3.51}, "neighbours": {"Ra": "8 I at 3.51 to 3.77 Å", "Ca": "6 I (2 at 3.06, 2 at 3.16 and 2 at 3.22 Å)", "I1": "2 Ca at 3.16 and 3.22 Å (101° apart) and 2 Ra at 3.66 and 3.77 Å", "I2": "1 Ca at 3.06 Å and 2 Ra at 3.51 and 3.59 Å"}, "lowest_mixture_of_other_formulas": [{"formula": "CaI2", "space_group": "P-3m1", "share_of_atoms": 0.5, "formation_energy_eV_per_atom": -1.849, "structure_is_from": "the Materials Project"}, {"formula": "RaI2", "space_group": "Pnma", "share_of_atoms": 0.5, "formation_energy_eV_per_atom": -2.064, "structure_is_by_analogy": true}], "energy_above_that_mixture_meV_per_atom": 46}, "notes_on_the_results": {"notes": ["Through its 8 I, Ra shares edges with 4 Ra and 4 Ca, and corners with 4 Ca. Through its 6 I, Ca shares edges with 4 Ra and 2 Ca, and corners with 4 Ra.", "Another structure of this formula, one built by analogy with a form of BaCaI₄, in space group C2/c, lies 31 meV per atom above the crystal.", "The relaxed crystal is itself among the listed phases, one built by analogy with a form of BaCaI₄.", "No moments survive from a start with parallel spins.", "The band gap is direct, at Γ."]}, "run_times": {"relaxation_and_ground_state": ["The learned potential PET-MAD, first guess at the structure, which DFT may not use (12 atoms): 6 s on 4 vCPUs (AMD EPYC).", "Our DFT code, r²SCAN+rVV10 single point (12 atoms, 3×3×3 k-mesh, spin-polarised): 61 s on 16 vCPUs (Intel Xeon).", "Our DFT code, r²SCAN+rVV10 single point (12 atoms, 12 k-points): 64 s on 4 vCPUs (Intel Xeon).", "Our DFT code, r²SCAN+rVV10 relaxation, 2 runs (12 atoms): 30 s (90 k-points, 2 steps) and 3.8 min (3×3×3 k-mesh, 11 steps) on 16 vCPUs.", "Our DFT code, r²SCAN+rVV10 single point with band energies, 2 runs (12 atoms, 3×3×3 k-mesh): 28 s (bands at 19 k-points) and 45 s (bands at 54 k-points) on 16 vCPUs (Intel Xeon).", "Our DFT code, r²SCAN+rVV10+SOC single point with band energies, 2 runs (12 atoms, 12 k-points): 1.9 min (bands at 12 k-points) and 20 min (with a search for the band edges over many further k-points) on 16 vCPUs (Intel Xeon).", "Together these used 7.7 vCPU-hours."]}}